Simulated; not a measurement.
{"formula": "BaMnN3", "space_group": "Cmcm", "property": "plasma frequency and Fermi velocity", "method": {"name": "r²SCAN", "program": "The DFT code and BoltzTraP2 26.3.1", "known_error": "In our tests on 28 metals, its plasma frequencies missed the measured ones by 13% in the median and were mostly too high, most of all in the magnets Fe and FeSn, at 1.7 and 2.6 times the measured."}, "notes": ["BoltzTraP2 interpolated the bands from 12388 irreducible k-points. The sums over the Fermi surface are at 300 K, without spin–orbit coupling. The plasma frequency is Drude's, unscreened. All electrons are taken to have one mean free path λ, which isn't calculated. Correlations that make electrons heavier are left out.", "These are the figures of the magnetic order that is given, and can change much with that order.", "The remaining notes are on the crystal's structure and ground state.", "r²SCAN can give a metal moments that are too large, or that the real one lacks, and can choose the wrong order."], "caution": "Some of these results are doubtful; see the notes after them.", "structure": {"cell": {"a": 4.161, "b": 12.606, "c": 5.727}, "sites": [["Ba", "4c", 0, 0.3703, 0.25], ["Mn", "4c", 0, 0.0842, 0.25], ["N", "4a", 0, 0, 0], ["N", "8g", 0.1517, 0.6735, 0.25]], "relaxed_in": "r²SCAN", "starting_structure": "a calculated one from the Alexandria database"}, "values": {"plasma_frequency_eV": 1.0, "rms_fermi_velocity_1e5_m_per_s": 1.98, "resistivity_times_mean_free_path_1e-16_ohm_m2": 112, "lowest_plasma_frequency_eV": 0.31, "highest_plasma_frequency_eV": 1.54, "resistivity_times_mean_free_path_along_best_axis_1e-16_ohm_m2": 51.0, "resistivity_times_mean_free_path_along_worst_axis_1e-16_ohm_m2": 922}, "ground_state": {"method": "r²SCAN", "program": "dft", "energy_above_hull_meV_per_atom": 9, "magnetic_order": "antiferromagnetic"}, "notes_on_the_results": {"notes": ["The plasma frequency is 1.54 eV along a, 0.74 along c and 0.31 along b, with a root mean square of 1.00.", "The resistivity times λ is 51.0 × 10⁻¹⁶ Ω m² along a, 168 along c and 922 along b, with a harmonic mean of 112.", "In this method it has few carriers, whose number rests on a slight overlap of the bands, so these figures are only rough.", "The remaining notes are on the crystal's structure and ground state.", "In its magnetic order, a distortion strains the crystal by up to 0.5% and shifts atoms by up to 0.02 Å, which is averaged out in the structure that is given.", "The ground state's bands, in r²SCAN, touch or overlap only slightly, and that functional can close a real gap."]}, "run_times": {"this_property": ["r²SCAN single point with band energies, 29 runs (20 atoms, 288 k-points, spin-polarised): from 26 s (bands at 85 k-points) to 2.0 min (bands at 884 k-points) on 16 vCPUs, summing to 40 min.", "BoltzTraP2, band interpolation and Boltzmann transport, 4 runs (20 atoms, 8 bands): from 4 s (85 irreducible k-points) to 10 s (1,497 irreducible k-points) on 4 vCPUs (Intel Xeon), summing to 22 s.", "BoltzTraP2, band interpolation and Boltzmann transport, 2 runs (20 atoms, 8 bands): 40 s (4,087 irreducible k-points) and 7.5 min (12,388 irreducible k-points) on 32 vCPUs.", "Together these used 15 vCPU-hours."]}}